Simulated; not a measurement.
{"formula": "Ag5Zn2Ga2", "space_group": "P-1", "property": "optical response and colour of a metal", "method": {"name": "r²SCAN", "program": "dft", "known_error": "In our tests on 21 metals, its reflectance near 633 nm missed the measured one by 4 percentage points in the median, but by 19 to 28 in copper, TiN and AuAl₂, and in an earlier test by 38 in VN."}, "notes": ["The spectrum is that of independent particles, without local fields or spin–orbit coupling. The free electrons' damping isn't calculated, but taken as 0.1 eV. The transitions between bands are smeared by 0.1 eV, and their lifetimes, which would smooth peaks and dips, are left out.", "A reflectance is a flat surface's at normal incidence, and the colour is that of its mirror reflection in daylight. They and ε are means over polarisations. The film is free-standing and has that mean ε, and the sunlight is AM1.5G. The sphere is far smaller than the wavelength, and a value for a range is a mean over photon energy.", "r²SCAN puts the filled d bands of Ag too high, so any transitions from them begin too low, in a true metal by some tenths of an eV.", "The lowest plasmon is taken as the first energy at which ε₁ rises through zero with an ε₂ under 2, or under 5 if that zero is sharp. The strongest peak of energy loss can lie far higher. Over 8 eV ε₁ often grazes zero, so the plasmon can be many eV wide, and another zero could have counted. Its energy hasn't been tested against measurement."], "structure": {"cell": {"a": 4.845, "b": 4.894, "c": 6.616, "alpha": 82.35, "beta": 74.69, "gamma": 78.01}, "sites": [["Ag", "1a", 0, 0, 0], ["Ag", "2i", 0.3191, 0.6758, 0.6602], ["Ag", "2i", 0.4293, 0.8943, 0.2295], ["Zn", "2i", 0.1167, 0.2306, 0.5578], ["Ga", "2i", 0.2255, 0.4459, 0.1158]], "relaxed_in": "r²SCAN", "starting_structure": "a calculated one from the Alexandria database"}, "values": {"unscreened_plasma_energy_of_free_electrons_eV": 7.07, "least_unscreened_plasma_energy_over_polarisations_eV": 6.5, "polarisation_of_plasmon_and_onset": "in the direction in which the crystal conducts best", "lowest_plasmon_eV": 9.59, "interband_onset_eV": null, "reflectance_percent": {"450 nm": 75, "550 nm": 77, "633 nm": 78, "650 nm": 78}, "permittivity_at_633_nm": {"ε1": -22, "ε2": 19}, "interband_ε2": {"0.5 eV": 114, "0.75 eV": 72, "1 eV": 49, "1.25 eV": 35, "1.5 eV": 26, "2 eV": 18, "3 eV": 7.9, "5 eV": 3.3}, "plasmonic_quality_−ε1/ε2_at_633_nm": 1.2, "colour_CIELAB": {"L*": 90, "a*": 0, "b*": 2, "C*": 2}, "sunlight_absorbed_by_an_opaque_piece_percent": 20, "daylight_through_a_10_nm_film_percent": 21, "width_of_hyperbolic_range_eV": 0.0, "absorption_of_a_small_sphere_in_water_um2_per_um3": {"400 to 700 nm": 11, "700 to 1350 nm": 2.2}, "mean_interband_ε2_from_800_to_2500_nm": 55}, "ground_state": {"method": "r²SCAN", "program": "dft", "energy_above_hull_meV_per_atom": 56, "magnetic_order": "none"}, "notes_on_the_results": {"notes": ["The free electrons' plasma energy is 7.07 eV (7.8 at 49° from a, 6.8 at 34° from b and 6.5 at 42° from a). The plasmon is given for light polarised in the direction in which the crystal conducts best. With the transitions between bands, the lowest plasmon lies at 9.59 eV, where that polarisation's ε₁ rises through zero and ε₂, with the free electrons' part, is 1.6.", "For light polarised in the direction in which the crystal conducts best, the ε₂ of the transitions between bands is already over 1 at 0.3 eV, the lowest energy that is looked at, so no onset is given. A clear window, in which it stays under 1 just above the plasmon, is looked for only where the plasmon lies under 5 eV.", "At 633 nm, depending on the polarisation, the reflectance runs from 74 to 84%, a contrast of 10 points.", "The absorption of a small sphere of it in water has no strong, clear peak between 0.5 and 5 eV, but rises to 144 μm² per μm³ by 5 eV. The sphere's plasmon needs ε₁ near −3.5 and a small ε₂."]}, "run_times": {"this_property": ["r²SCAN single point with independent-particle optics (9 atoms, 432 k-points, 216-point k-mesh for the optics, 119 bands, k·p interpolation between the k-points): 75 s on 16 vCPUs (AMD EPYC)."]}}